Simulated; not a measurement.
{"formula": "La5U2S12", "space_group": "C2/m", "property": "magnetic ground state among collinear orders", "method": {"name": "r²SCAN+rVV10", "program": "dft", "known_error": "On compounds of Ce, Yb and the actinides in our tests, it told rightly whether a magnet has a net moment or is an antiferromagnet in 29 of 41, and gave moments to 30 of 43 that have no magnetic order. Its competing phases and elements may have used any of our builds. Put on one zero, their energies agreed within 0.13 meV per atom in nine of ten, but about one magnetic run in fifty ended in another state."}, "notes": ["The moments are spins alone, and a site's is that within a sphere whose radius is about 0.4 of its atom's shortest bond.", "A label such as S1 counts that element's sites, in the structure's order.", "The values with spin–orbit coupling rest on a further run, with no atom moved and the spins started along c. All the others leave it out. A small change in an actinide's spin doesn't show that the coupling matters little.", "A partly filled 5f shell has several states in r²SCAN, and a calculation can end in one that is up to 0.1 eV per atom above the lowest, with another gap and another ranking of the magnetic orders.", "The moments on uranium are the spins alone, without the orbital moment, which opposes the spin and is usually as large or larger. The real moments on uranium, and their order, may be quite different, or they may vanish.", "r²SCAN puts the filled 5f levels of uranium too high and the empty ones too low, which can close a gap.", "r²SCAN+rVV10 can give a metal moments that are too large, or that the real one lacks, and can choose the wrong order."], "caution": "Some of these results are doubtful; see the notes after them.", "values": {"magnetic_order": "antiferromagnetic", "kind_of_order_is_decided_in_this_method": false, "net_moment_μB_per_formula_unit": 0.0, "site_moments_μB": {"U": [1.53, -1.53], "S1": [0.06, -0.06], "S2": [0.06, -0.06], "S4": [0.04, -0.04]}, "with_spin_orbit": {"sizes_of_spin_moments_μB": {"U": 1.39}}, "without_it_on_the_same_k_points": {"sizes_of_spin_moments_μB": {"U": 1.53}}, "list_of_orders": [{"order": "the ground state's order (spins opposed in none of the U–U pairs at 3.79 Å, none at 3.82 Å, all at 7.88 Å and none at 9.15 Å)", "energy_meV_per_magnetic_atom": -0.7}, {"order": "spins opposed in none of the U–U pairs at 3.79 Å, none at 3.82 Å, all at 7.88 Å and all at 9.15 Å", "energy_meV_per_magnetic_atom": -0.5}, {"order": "parallel spins", "energy_meV_per_magnetic_atom": 0}, {"order": "spins opposed in none of the U–U pairs at 3.79 Å, none at 3.82 Å, none at 7.88 Å and all at 9.15 Å", "energy_meV_per_magnetic_atom": 0.1}, {"order": "spins opposed in all of the U–U pairs at 3.79 Å, none at 3.82 Å, half at 7.88 Å and none at 9.15 Å", "energy_meV_per_magnetic_atom": 15.4}]}, "structure": {"cell": {"a": 15.759, "b": 7.61, "c": 9.148, "beta": 107.49}, "sites": [["La", "2a", 0, 0, 0], ["La", "4i", 0.295, 0, 0.1363], ["La", "4i", 0.3096, 0, 0.6741], ["U", "4h", 0, 0.251, 0.5], ["S", "4i", 0.0026, 0, 0.3084], ["S", "4i", 0.4979, 0, 0.2916], ["S", "8j", 0.1493, 0.2518, 0.0675], ["S", "8j", 0.1722, 0.2688, 0.5882]], "relaxed_in": "r²SCAN+rVV10", "starting_structure": "a calculated one from the Open Quantum Materials Database"}, "ground_state": {"method": "r²SCAN+rVV10", "program": "dft", "energy_above_hull_meV_per_atom": 97}, "notes_on_the_results": {"notes": ["By their coarse meshes of k-points, the list's energies can be several meV off.", "The magnetic order is undecided, since the lowest states are too close to rank with confidence. One of them has a net moment of 3.0 μB per formula unit, and the values are for another. Spins are parallel out to 7.61 Å, and opposed in all of the U–U pairs at 7.88 Å and in all at 8.75 Å. The spins form alternating (100) layers, 7.5 Å apart.", "This is the lowest state found from 13 collinear starts. The list's distances and energies, per U, are from rougher runs with fewer k-points, on the structure relaxed from parallel spins. With the full k-points, and relaxed only where that promised a gain, this state lies 0.7 meV per U below parallel spins. Relaxing this order promised next to no gain, so its structure is the one to which the parallel start relaxed. The list leaves out further states, from +15.4 up.", "The ground state's bands, in r²SCAN+rVV10, touch or overlap only slightly, and that functional can close a real gap.", "Spin–orbit coupling takes the ground state's density of states at the Fermi level from 0.08 to 0.11 per eV per atom."]}}